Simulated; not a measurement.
{"formula": "NiPSe3", "space_group": "R-3", "property": "electric field gradients and quadrupole couplings", "method": {"name": "r²SCAN+rVV10", "program": "our DFT code", "known_error": "In our tests on 74 crystals, none a known magnet or with a U, 83 quadrupole couplings lay typically 10% from the measured ones, but small ones can be far off, and in four salts with nearly degenerate d orbitals Fe's Mössbauer splittings were mostly 1.6 to 3 times too large."}, "notes": ["The gradients are for atoms at rest. Vzz is the tensor's principal value of largest size. A coupling is the size of eQVzz/h, for the isotope's tabulated quadrupole moment Q (Stone, IAEA, INDC(NDS)-0833, 2021).", "The gradient at Ni is less sure than the known error says. In our repeats of gradients over 0.3 × 10²¹ V/m² that passed our other checks, our DFT code's and VASP's sizes differed by over a quarter at 17 of 48 sites of Ni and 12 of 44 of Ir, against 4% of all others.", "The gradients are those of the magnetic state, whose order, uneven filling of the orbitals or slight distortion can give a site a gradient or an asymmetry that the structure's symmetry forbids. Where it makes a site's atoms differ, the largest is given. An NQR line leaves out the hyperfine field of that order, which would split it.", "The remaining notes are on the crystal's structure and ground state.", "Without a U, the gap in r²SCAN+rVV10 of a compound with moments on an open d shell can be several times too narrow.", "r²SCAN+rVV10 can choose the wrong magnetic order, or give one to a crystal that really has none."], "caution": "The crystal's structure or ground state is in some doubt; see the notes after the results.", "values": {"sites": {"Ni": {"Vzz_1e21_V_per_m2": 0.26, "asymmetry": 0.16, "Vzz_axis": "at 47° to its shortest bond (to Se)", "isotope": "61Ni", "quadrupole_coupling_size_MHz": 1.02, "highest_NQR_line_MHz": 0.514}, "P": {"Vzz_1e21_V_per_m2": -0.82, "asymmetry": 0.03}, "Se": {"Vzz_1e21_V_per_m2": 43.6, "asymmetry": 0.11}}}, "structure": {"cell": {"a": 6.137, "c": 19.688}, "sites": [["Ni", "6c", 0, 0, 0.1666], ["P", "6c", 0, 0, 0.4443], ["Se", "18f", 0.0002, 0.3502, 0.4194]], "relaxed_in": "r²SCAN+rVV10", "starting_structure": "a calculated one from the Alexandria database"}, "ground_state": {"method": "r²SCAN+rVV10", "program": "our DFT code", "energy_above_hull_meV_per_atom": 0, "magnetic_order": "antiferromagnetic"}, "notes_on_the_results": {"notes": ["By Löwdin's projections, Ni's d orbitals hold 8.59 electrons, and dxy + dx²−y² − (dxz + dyz)/2 − dz² is +0.04, with z along the axis of Vzz. These counts move charge from anions to cations, so they compare only between sites with like neighbours, and to about 0.03 electron. A positive imbalance makes Vzz more positive, but uneven p orbitals, which aren't counted, often outweigh it.", "The remaining notes are on the crystal's structure and ground state.", "In its magnetic order, a distortion strains the crystal by up to 0.2%, which is averaged out in the structure that is given."]}, "run_times": {"this_property": ["Our DFT code, r²SCAN+rVV10 single point with electric field gradients (20 atoms, 90 k-points, spin-polarised): 43 s on 16 vCPUs (AMD EPYC).", "Our DFT code, r²SCAN+rVV10 single point (20 atoms, 90 k-points, spin-polarised): 68 s on 16 vCPUs (AMD EPYC).", "Together these used 30 vCPU-minutes."]}}